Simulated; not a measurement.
{"series": "Wet etching of Si(OH)₃–OH, with 6 further water molecules", "what_changes": "the etchant", "about": "These values are gathered from the members' own records, and the series may have further members that aren't given here. A pair of members is compared in the methods that have both. The methods disagree on it if two put it in opposite orders, each by more than any stated margin, and it's otherwise too close to tell if one is within that margin. Signs are counted likewise. A percentage is null where the mean size is within the margin. Agreement between methods doesn't show that they're right.", "quantities": [{"quantity": "the free-energy barrier at 25 °C, in kJ/mol, as the largest rise from the separate reactants, their complex or an intermediate", "methods_and_checks": ["Each cluster is a free molecule, whose name gives the bond that breaks after a dash, or as atoms 1 and 2 of its SMILES, and one step's rate isn't a film's etch rate. The functionals' values are def2-TZVPD single points by PySCF 2.15.1, in SMD water unless another continuum is named, on B3LYP-D4's structures, which a learned potential proposed, and with B3LYP-D4's vibrations. Any CCSD(T) is Psi4 1.11's DLPNO, with MP2's correction to the basis limit and ωB97M-V's solvation. The separate reactants are the cluster alone, and the etchant with its waters, each at 1 mol/L but for water, which is pure. Every method's barrier is along the path whose top is the lowest found by ωB97M-V, though it may start from a minimum beside that path, and every method's highest free energy is on that same path, which needn't be the lowest by the other methods. These calculations missed their check against measurements. ωB97M-V's barriers are 13 kJ/mol (17%) off on average for molecules in water, and order 49 of 53 clearly different pairs rightly, but its differences are about as far off as the measured ones are large. Against films' etch rates it's 27 kJ/mol (30%) off for Si, Ge and their compounds, and 44 (54%) too low for metals' oxides. It orders only 24 of 35 clear pairs of films rightly, and wrongly makes nitride faster than silica in dilute HF, and Ge slower than Si in H₂O₂.", {"for": ["OH⁻", "H₃O⁺ (hydrolysis)"], "about": "Water's own path also runs in such a bath, so a barrier above water's doesn't mean that this etchant slows the step."}, {"for": ["H₃O⁺ (hydrolysis)"], "about": "H₃O⁺ has to stay beside the bond, and one of its own few waters attacks, so its barrier is probably higher than in a bath. "}], "members": [{"member": "water", "note": "Associative.", "ωB97M-V": 79.3, "PBE0-D3(BJ)": 71.0, "r²SCAN-D4": 63.5, "LC-ωPBE-D3(BJ)": 75.1, "ωB97M-V in C-PCM": 87.0}, {"member": "OH⁻", "note": "Associative.", "ωB97M-V": 56.2, "PBE0-D3(BJ)": 62.3, "r²SCAN-D4": 58.5, "LC-ωPBE-D3(BJ)": 59.4, "ωB97M-V in C-PCM": 53.9}, {"member": "H₃O⁺ (hydrolysis)", "note": "Associative.", "r²SCAN-D4": 60.3, "LC-ωPBE-D3(BJ)": 72.9, "ωB97M-V in C-PCM": 66.5}, {"member": "HF", "note": "Associative.", "ωB97M-V": 57.7, "PBE0-D3(BJ)": 57.6, "r²SCAN-D4": 49.5, "LC-ωPBE-D3(BJ)": 62.5, "ωB97M-V in C-PCM": 62.9}, {"member": "F⁻", "note": "Associative.", "ωB97M-V": 84.6, "PBE0-D3(BJ)": 79.0, "r²SCAN-D4": 70.9, "LC-ωPBE-D3(BJ)": 90.6, "ωB97M-V in C-PCM": 68.3}, {"member": "HF₂⁻", "note": "Associative.", "ωB97M-V": 53.0, "PBE0-D3(BJ)": 50.8, "r²SCAN-D4": 45.3, "LC-ωPBE-D3(BJ)": 54.0, "ωB97M-V in C-PCM": 54.1}, {"member": "H₃PO₄", "note": "Associative.", "ωB97M-V": 66.2, "PBE0-D3(BJ)": 64.0, "r²SCAN-D4": 58.9, "LC-ωPBE-D3(BJ)": 65.6, "ωB97M-V in C-PCM": 71.3}]}, {"quantity": "the path's highest free energy above the separate reactants at 25 °C, in kJ/mol", "methods_and_checks": ["Each cluster is a free molecule, whose name gives the bond that breaks after a dash, or as atoms 1 and 2 of its SMILES, and one step's rate isn't a film's etch rate. The functionals' values are def2-TZVPD single points by PySCF 2.15.1, in SMD water unless another continuum is named, on B3LYP-D4's structures, which a learned potential proposed, and with B3LYP-D4's vibrations. Any CCSD(T) is Psi4 1.11's DLPNO, with MP2's correction to the basis limit and ωB97M-V's solvation. The separate reactants are the cluster alone, and the etchant with its waters, each at 1 mol/L but for water, which is pure. Every method's barrier is along the path whose top is the lowest found by ωB97M-V, though it may start from a minimum beside that path, and every method's highest free energy is on that same path, which needn't be the lowest by the other methods. These calculations missed their check against measurements. ωB97M-V's barriers are 13 kJ/mol (17%) off on average for molecules in water, and order 49 of 53 clearly different pairs rightly, but its differences are about as far off as the measured ones are large. Against films' etch rates it's 27 kJ/mol (30%) off for Si, Ge and their compounds, and 44 (54%) too low for metals' oxides. It orders only 24 of 35 clear pairs of films rightly, and wrongly makes nitride faster than silica in dilute HF, and Ge slower than Si in H₂O₂.", {"for": ["OH⁻", "H₃O⁺ (hydrolysis)"], "about": "Water's own path also runs in such a bath, so a barrier above water's doesn't mean that this etchant slows the step."}, {"for": ["H₃O⁺ (hydrolysis)"], "about": "H₃O⁺ has to stay beside the bond, and one of its own few waters attacks, so its barrier is probably higher than in a bath. "}], "members": [{"member": "water", "ωB97M-V": 79.3, "PBE0-D3(BJ)": 70.9, "r²SCAN-D4": 61.3, "LC-ωPBE-D3(BJ)": 75.1, "ωB97M-V in C-PCM": 87.0}, {"member": "OH⁻", "PBE0-D3(BJ)": 46.3, "r²SCAN-D4": 40.1, "LC-ωPBE-D3(BJ)": 53.9, "ωB97M-V in C-PCM": 36.4}, {"member": "H₃O⁺ (hydrolysis)", "r²SCAN-D4": 60.3, "LC-ωPBE-D3(BJ)": 72.9, "ωB97M-V in C-PCM": 66.5}, {"member": "HF", "ωB97M-V": 57.7, "PBE0-D3(BJ)": 57.6, "r²SCAN-D4": 49.5, "LC-ωPBE-D3(BJ)": 62.5, "ωB97M-V in C-PCM": 62.9}, {"member": "F⁻", "ωB97M-V": 84.6, "PBE0-D3(BJ)": 79.0, "r²SCAN-D4": 70.9, "LC-ωPBE-D3(BJ)": 90.6, "ωB97M-V in C-PCM": 68.3}, {"member": "HF₂⁻", "ωB97M-V": 53.0, "PBE0-D3(BJ)": 50.8, "r²SCAN-D4": 45.3, "LC-ωPBE-D3(BJ)": 54.0, "ωB97M-V in C-PCM": 54.1}, {"member": "H₃PO₄", "ωB97M-V": 66.2, "PBE0-D3(BJ)": 64.0, "r²SCAN-D4": 58.9, "LC-ωPBE-D3(BJ)": 65.6, "ωB97M-V in C-PCM": 71.3}]}, {"quantity": "the free energy of the whole reaction with the neutral reagent, between separate molecules with no explicit water at 25 °C, in kJ/mol", "methods_and_checks": ["Each cluster is a free molecule, whose name gives the bond that breaks after a dash, or as atoms 1 and 2 of its SMILES, and one step's rate isn't a film's etch rate. The functionals' values are def2-TZVPD single points by PySCF 2.15.1, in SMD water unless another continuum is named, on B3LYP-D4's structures, which a learned potential proposed, and with B3LYP-D4's vibrations. Any CCSD(T) is Psi4 1.11's DLPNO, with MP2's correction to the basis limit and ωB97M-V's solvation. The separate reactants are the cluster alone, and the etchant with its waters, each at 1 mol/L but for water, which is pure.", "Against eight measured equilibria, ωB97M-V's net reactions are 28 kJ/mol (109%) too favourable for the four in which HF replaces a borate's OH, and 6 (47%) off on average for the rest.", {"for": ["HF"], "about": "Against the NBS tables (Wagman et al., J. Phys. Chem. Ref. Data 11, Suppl. 2, 1982), ωB97M-V in SMD hydrates a lone HF 14 kJ/mol (43%) too weakly, and a water 4 kJ/mol (16%) too strongly, which by itself makes the side with HF too high."}], "members": [{"member": "HF", "ωB97M-V": -34.2, "PBE0-D3(BJ)": -32.8, "r²SCAN-D4": -36.2, "LC-ωPBE-D3(BJ)": -33.0, "CCSD(T)": -35.1, "ωB97M-V in C-PCM": -31.8}, {"member": "H₃PO₄", "ωB97M-V": 7.4, "PBE0-D3(BJ)": 7.0, "r²SCAN-D4": 8.4, "LC-ωPBE-D3(BJ)": 5.6, "CCSD(T)": 5.8, "ωB97M-V in C-PCM": 5.6}], "agreement": {"margin": 4.0, "all methods": {"on_each_member's_sign": {"agree": 2, "disagree": 0}, "on_each_pair's_order": {"agree": 1, "disagree": 0}}, "PBE0-D3(BJ) against ωB97M-V": {"on_each_member's_sign": {"agree": 2, "disagree": 0}, "on_each_pair's_order": {"agree": 1, "disagree": 0}, "mean_difference": 0.5, "mean_absolute_difference_as_percent_of_the_mean_size": 4.3, "mean_absolute_difference_in_changes_between_members_as_percent_of_their_mean_size": 4.3}, "r²SCAN-D4 against ωB97M-V": {"on_each_member's_sign": {"agree": 2, "disagree": 0}, "on_each_pair's_order": {"agree": 1, "disagree": 0}, "mean_difference": -0.5, "mean_absolute_difference_as_percent_of_the_mean_size": 7.2, "mean_absolute_difference_in_changes_between_members_as_percent_of_their_mean_size": 7.2}, "LC-ωPBE-D3(BJ) against ωB97M-V": {"on_each_member's_sign": {"agree": 2, "disagree": 0}, "on_each_pair's_order": {"agree": 1, "disagree": 0}, "mean_difference": -0.3, "mean_absolute_difference_as_percent_of_the_mean_size": 7.2, "mean_absolute_difference_in_changes_between_members_as_percent_of_their_mean_size": 7.2}, "CCSD(T) against ωB97M-V": {"on_each_member's_sign": {"agree": 2, "disagree": 0}, "on_each_pair's_order": {"agree": 1, "disagree": 0}, "mean_difference": -1.25, "mean_absolute_difference_as_percent_of_the_mean_size": 6.0, "mean_absolute_difference_in_changes_between_members_as_percent_of_their_mean_size": 1.7}, "ωB97M-V in C-PCM against ωB97M-V": {"on_each_member's_sign": {"agree": 2, "disagree": 0}, "on_each_pair's_order": {"agree": 1, "disagree": 0}, "mean_difference": 0.3, "mean_absolute_difference_as_percent_of_the_mean_size": 10.1, "mean_absolute_difference_in_changes_between_members_as_percent_of_their_mean_size": 10.1}}}]}